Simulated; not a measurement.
{"formula": "CeNi2Al5", "space_group": "Immm", "property": "altermagnetism and spin splitting", "method": {"name": "r²SCAN", "program": "dft", "known_error": "Its classing of a given order agreed with a second analysis for all 137 antiferromagnets in our tests, so it is as sure as the calculated order and structure."}, "notes": ["The remaining notes are on the crystal's structure and ground state.", "r²SCAN leaves the 4f electron of trivalent Ce at the Fermi level, which can make an insulator a metal. A partly filled 4f shell has several states in r²SCAN, and a calculation can end in one that is up to 0.1 eV per atom above the lowest.", "r²SCAN can give a metal moments that are too large, or that the real one lacks, and can choose the wrong order."], "structure": {"cell": {"a": 3.983, "b": 7.007, "c": 9.531}, "sites": [["Ce", "2a", 0, 0, 0], ["Ni", "4j", 0.5, 0, 0.2614], ["Al", "2d", 0.5, 0, 0.5], ["Al", "8l", 0, 0.1893, 0.3409]], "relaxed_in": "r²SCAN", "starting_structure": "a measured one from the Crystallography Open Database"}, "values": {"is_altermagnet": false, "largest_spin_moment_within_a_sphere_μB": 0.9}, "ground_state": {"method": "r²SCAN", "program": "dft", "energy_above_hull_meV_per_atom": 0, "magnetic_order": "antiferromagnetic"}, "notes_on_the_results": {"notes": ["In the calculated order, spins are parallel out to 3.98 Å, and opposed in half of the Ce–Ce pairs at 6.24 Å and in all at 7.01 Å. The real crystal's pattern can be another.", "It isn't an altermagnet, since a translation takes one spin's atoms to the other's, which makes the two spins' bands the same at every k-point. None of the orders that were searched is one."]}}